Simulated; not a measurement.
{"formula": "Rb2HfI2Cl4", "space_group": "I4/mmm", "property": "refractive index and optical absorption", "method": {"name": "r²SCAN with spin–orbit coupling, by independent particles, with the shift that would give HSE06's gap without the coupling, and without excitons, local fields or phonons", "program": "dft", "known_error": "In our tests it missed 15 measured gaps of compounds of Tl, Pb or Bi by 0.4 eV on average, mostly too low, and eight refractive indices were 4% too high."}, "notes": ["Each transition is smeared by 0.1 eV, which limits how well an onset is placed.", "The onsets rest on HSE06's gap, which is too narrow in such halides, and leave out excitons, which lower a real edge and so take back part of that error. In our tests on five, that gap lay from 1.5 eV under the measured edge of absorption to 0.3 above it.", "The remaining notes are on the crystal's structure and ground state.", "The gap of a halide in r²SCAN+rVV10 is typically 25 to 35% too narrow, by our tests.", "With spin–orbit coupling a gap in r²SCAN+rVV10 is usually too narrow, so it needn't be nearer the real one than the gap without."], "structure": {"cell": {"a": 7.471, "c": 10.726}, "sites": [["Rb", "4d", 0, 0.5, 0.25], ["Hf", "2a", 0, 0, 0], ["I", "4e", 0, 0, 0.2668], ["Cl", "8h", 0.2308, 0.2308, 0]], "relaxed_in": "r²SCAN+rVV10", "starting_structure": "a calculated one from the Alexandria database"}, "values": {"refractive_index_at_long_wavelengths": 1.86, "electronic_permittivity": 3.45, "refractive_index_at_589_nm": 1.91, "refractive_index_at_589_nm_by_polarisation": {"across c": 1.87, "along c": 1.99}, "birefringence_at_long_wavelengths": 0.091, "birefringence_at_589_nm": 0.116, "abbe_number": 20, "onset_of_direct_absorption_at_1_per_μm_eV": 3.88, "onset_above_band_gap_eV": 0.12, "onset_of_direct_absorption_at_10_per_μm_eV": 4.12, "direct_absorption_at_589_nm_per_μm": 0, "efficiency_of_an_ideal_solar_cell_0.5_μm_thick_by_direct_absorption_percent": 0.2}, "ground_state": {"method": "r²SCAN+rVV10", "program": "dft", "energy_above_hull_meV_per_atom": 20, "magnetic_order": "none"}, "notes_on_the_results": {"notes": ["Every transition is moved up by 0.72 eV, which without the coupling would make the least direct gap 4.07 eV, as in HSE06. The coupling narrows r²SCAN's least direct gap by 0.31 eV, to 3.04 eV, which the shift makes 3.76 eV. It narrows r²SCAN's band gap by 0.31 eV, and the same change turns the 4.07 eV in HSE06 into 3.76 eV.", "The polarisations' onsets lie close together: their spread, from where one reaches 1 per μm to where all do, is 0.03 eV.", "Up to 11 eV, the mean ε₂, smoothed by 0.1 eV, has peaks of 2.8 at 4.4 eV, 4.3 at 6.4 eV and 4.4 at 9.1 eV.", "Without the coupling, by the same functional and shift, absorption would reach 1 per μm at 4.15 eV, which is 0.08 eV above its band gap of 4.07 eV; the index at 589 nm would be 1.91; the Abbe number would be 21.2; a film's efficiency would be 0.0%."]}, "run_times": {"this_property": ["r²SCAN single point, 2 runs (9 atoms): 12 s (3×3×3 k-mesh) and 20 s (5×5×5 k-mesh) on 4 vCPUs (Intel Xeon).", "r²SCAN single point with band energies, 2 runs (9 atoms, 3×3×3 k-mesh): 12 s (bands at 3 k-points) and 27 s (bands at 42 k-points) on 4 vCPUs (Intel Xeon).", "HSE06 single point with band energies (9 atoms, 16 k-points, bands at 2 k-points): 27 s on 16 vCPUs (Intel Xeon).", "r²SCAN+SOC single point with band energies (9 atoms, 3×3×3 k-mesh, with a search for the band edges over many further k-points): 8 s on 16 vCPUs (Intel Xeon).", "r²SCAN+SOC single point with independent-particle optics (9 atoms, 75 k-points, 4,800-point k-mesh for the optics, 220 bands): 11 min on 16 vCPUs (Intel Xeon).", "r²SCAN single point with independent-particle optics (9 atoms, 75 k-points, 4,800-point k-mesh for the optics, 110 bands): 73 s on 16 vCPUs (Intel Xeon).", "r²SCAN single point with independent-particle optics (9 atoms, 75 k-points, 110 bands, k·p interpolation between the k-points): 1.7 min on 4 vCPUs (Intel Xeon).", "Together these used 3.6 vCPU-hours."]}}